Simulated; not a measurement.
{"formula": "SrZn3Sn3", "space_group": "R-3m", "property": "Bader charges", "method": {"name": "r²SCAN, with Bader's analysis of the density", "program": "our DFT code", "known_error": "In our tests on over 100 crystals, our DFT code's and VASP's mean charges of an element differed by 0.01 e in the median, and by about 0.3 e at most, in perchlorates, where our DFT code's match a calculation with all the electrons."}, "notes": ["A Bader charge is not an oxidation state: in a salt it's usually smaller, and in an alloy it also counts how the atoms share the space.", "Our own script averages the atoms' charges, and gives any maximum of the density on a bond between two like atoms of a non-metal or metalloid to those atoms.", "Electrons between the atoms, as in an electride, count as an atom's unless the density has a maximum there.", "The values leave out spin–orbit coupling.", "The remaining notes are on the crystal's structure and ground state.", "r²SCAN puts grey tin, the reference for Sn, about 0.1 eV per atom too far below white tin, the metal (against the real difference in Mehl et al., arXiv:2010.07168). So a metal's formation energy can be about 0.1 eV too high for each Sn atom, as our fit to measured intermetallics also finds, with a wide scatter. That changes its energy above the hull only where elemental Sn is a competing phase."], "values": {"mean_charges_e": {"Sr": 1.35, "Zn": -0.06, "Sn": -0.39}, "mean_basin_volumes_Å3": {"Sr": 20.7, "Zn": 16.9, "Sn": 32.6}}, "structure": {"cell": {"a": 6.694, "c": 26.17}, "sites": [["Sr", "6c", 0, 0, 0.1991], ["Zn", "18h", 0.1288, 0.8712, 0.6863], ["Sn", "18h", 0.1587, 0.8413, 0.5791]], "relaxed_in": "r²SCAN", "starting_structure": "a calculated one from the Alexandria database"}, "ground_state": {"method": "r²SCAN", "program": "our DFT code", "energy_above_hull_meV_per_atom": 113, "magnetic_order": "none"}, "notes_on_the_results": {"notes": ["The remaining notes are on the crystal's structure and ground state.", "The crystal's relaxation began in space group R-3 with 14 atoms in the primitive cell, and ended within 0.03 Å of the higher symmetry of space group R-3m."]}, "run_times": {"this_property": ["Our DFT code, r²SCAN single point with Bader charges (14 atoms, 320 k-points): 24 s on 16 vCPUs (Intel Xeon)."]}}